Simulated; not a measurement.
{"formula": "InGaCl4", "space_group": "Pnma", "property": "Bader charges", "method": {"name": "r²SCAN+rVV10, with Bader's analysis of the density", "program": "our DFT code", "known_error": "In our tests on over 100 crystals, our DFT code's and VASP's mean charges of an element differed by 0.01 e in the median, and by about 0.3 e at most, in perchlorates, where our DFT code's match a calculation with all the electrons."}, "notes": ["A Bader charge is not an oxidation state: in a salt it's usually smaller, and in an alloy it also counts how the atoms share the space.", "Our own script averages the atoms' charges, and gives any maximum of the density on a bond between two like atoms of a non-metal or metalloid to those atoms.", "The remaining notes are on the crystal's structure and ground state.", "The gap of a halide in r²SCAN+rVV10 is typically 25 to 35% too narrow, by our tests."], "structure": {"cell": {"a": 10.502, "b": 6.974, "c": 9.312}, "sites": [["In", "4c", 0.2034, 0.25, 0.2271], ["Ga", "4c", 0.066, 0.25, 0.6861], ["Cl", "4c", 0.2443, 0.25, 0.5659], ["Cl", "4c", 0.3984, 0.25, 0.9509], ["Cl", "8d", 0.0653, 0.5015, 0.826]], "relaxed_in": "r²SCAN+rVV10", "starting_structure": "a calculated one from the Materials Cloud three-dimensional crystals database, as copied in the data set Massive Atomic Diversity"}, "values": {"mean_charges_e": {"In": 0.85, "Ga": 1.65, "Cl": -0.63}, "mean_basin_volumes_Å3": {"In": 32.2, "Ga": 10.7, "Cl": 31.9}}, "ground_state": {"method": "r²SCAN+rVV10", "program": "our DFT code", "energy_above_hull_meV_per_atom": 0, "magnetic_order": "none"}, "run_times": {"this_property": ["Our DFT code, r²SCAN+rVV10 single point with Bader charges (24 atoms, 60 k-points): 19 s on 16 vCPUs (AMD EPYC)."]}}